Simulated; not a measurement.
{"formula": "Y2Al3Si", "space_group": "Pmm2", "property": "optical response and colour of a metal", "method": {"name": "r²SCAN", "program": "dft", "known_error": "In our tests on 21 metals, its reflectance near 633 nm missed the measured one by 4 percentage points in the median, but by 19 to 28 in copper, TiN and AuAl₂, and in an earlier test by 38 in VN."}, "notes": ["The spectrum is that of independent particles, without local fields or spin–orbit coupling. The free electrons' damping isn't calculated, but taken as 0.1 eV. The transitions between bands are smeared by 0.1 eV, and their lifetimes, which would smooth peaks and dips, are left out.", "A reflectance is a flat surface's at normal incidence, and the colour is that of its mirror reflection in daylight. They and ε are means over polarisations. The film is free-standing and has that mean ε, and the sunlight is AM1.5G. The sphere is far smaller than the wavelength, and a value for a range is a mean over photon energy. The dip is the lowest clear local minimum from 390 to 750 nm, and its place is only rough.", "The lowest plasmon is taken as the first energy at which ε₁ rises through zero with an ε₂ under 2, or under 5 if that zero is sharp. The strongest peak of energy loss can lie far higher. Over 8 eV ε₁ often grazes zero, so the plasmon can be many eV wide, and another zero could have counted. Its energy hasn't been tested against measurement."], "structure": {"cell": {"a": 4.002, "b": 4.265, "c": 7.401}, "sites": [["Y", "1a", 0, 0, 0], ["Y", "1b", 0, 0.5, 0.4838], ["Al", "1c", 0.5, 0, 0.3225], ["Al", "1c", 0.5, 0, 0.6599], ["Al", "1d", 0.5, 0.5, 0.8307], ["Si", "1d", 0.5, 0.5, 0.1588]], "relaxed_in": "r²SCAN", "starting_structure": "a calculated one from the Alexandria database"}, "values": {"unscreened_plasma_energy_of_free_electrons_eV": 3.62, "least_unscreened_plasma_energy_over_polarisations_eV": 3.02, "polarisation_of_plasmon_and_onset": "along c", "lowest_plasmon_eV": 14.47, "interband_onset_eV": null, "reflectance_percent": {"450 nm": 49, "550 nm": 54, "633 nm": 59, "650 nm": 59}, "permittivity_at_633_nm": {"ε1": -0.67, "ε2": 27}, "dip_in_reflectance": {"wavelength_nm": 420, "reflectance_percent": 48}, "interband_ε2": {"0.5 eV": 28, "0.75 eV": 24, "1 eV": 15, "1.25 eV": 20, "1.5 eV": 25, "2 eV": 25, "3 eV": 14, "5 eV": 7.8}, "plasmonic_quality_−ε1/ε2_at_633_nm": 0.02, "colour_CIELAB": {"L*": 79, "a*": 1, "b*": 6, "C*": 6}, "sunlight_absorbed_by_an_opaque_piece_percent": 46, "daylight_through_a_10_nm_film_percent": 22, "width_of_hyperbolic_range_eV": 0.0, "absorption_of_a_small_sphere_in_water_um2_per_um3": {"400 to 700 nm": 14, "700 to 1350 nm": 4.5}, "mean_interband_ε2_from_800_to_2500_nm": 21}, "ground_state": {"method": "r²SCAN", "program": "dft", "energy_above_hull_meV_per_atom": 44, "magnetic_order": "none"}, "notes_on_the_results": {"notes": ["The free electrons' plasma energy is 3.62 eV (3.0 along a, 3.8 along b and 4.0 along c). The plasmon is given for light polarised along c, where the crystal conducts best. That polarisation's ε₁ first rises through zero at 0.88 eV, but with an ε₂ of 17 that is too damped to count as a plasmon. The lowest zero that is sharp, or has little loss, is the plasmon at 14.47 eV.", "Up to 8 eV, the mean ε₂ of the transitions between bands has a local peak of 30 at 1.8 eV. For light polarised along c, the ε₂ of the transitions between bands is already over 1 at 0.3 eV, the lowest energy that is looked at, so no onset is given. A clear window, in which it stays under 1 just above the plasmon, is looked for only where the plasmon lies under 5 eV.", "At 633 nm, depending on the polarisation, it reflects 61% along a, 57% along b and 59% along c, a contrast of 4 points.", "The absorption of a small sphere of it in water has no strong, clear peak between 0.5 and 5 eV, but rises to 63 μm² per μm³ by 5 eV. The sphere's plasmon needs ε₁ near −3.5 and a small ε₂.", "From 2.51 eV to 3.54 eV, ε₁ is negative for one polarisation and positive for another, and that is the widest of several such stretches. But to count as hyperbolic it has to be larger in size than ε₂ in both, and no such range is 0.05 eV wide. Within that stretch it comes nearest at 3.12 eV, where ε is −3.8 + 12i along a, 3.3 + 17i along b and 4.6 + 14i along c."]}, "run_times": {"this_property": ["r²SCAN single point with independent-particle optics (6 atoms, 448 k-points, 224-point k-mesh for the optics, 65 bands, k·p interpolation between the k-points): 47 s on 4 vCPUs (AMD EPYC)."]}}